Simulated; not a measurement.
{"material": "amorphous Sc₀.₈Zr₀.₂O₀.₉₇N₀.₄₂ on 4H-SiC", "family": "amorphous insulators on GaN and silicon carbide", "design": {"channel": "4H-SiC", "host": "Sc", "guest": "Zr", "share": 0.2, "nitrogen": 0.3}, "what": "one periodic stack of amorphous Sc₀.₈Zr₀.₂O₀.₉₇N₀.₄₂ and 4H-SiC(0001), with two interfaces", "formula": "Sc36Zr9C120H24N22O51Si120", "method": "Quenched from the melt with the learned potential PET-MAD, and partly relaxed in r²SCAN with the channel's inner planes held. The barriers use this stack's line-up, HSE06 edges for the channel, and dielectric-dependent PBE0 edges for the vibrating glass. The channel is two mirrored halves, whose backs are capped with hydrogen and face each other across a gap.", "check_against_measurements": {"summary": "Barriers for holes were compared with 18 photoemission values from three groups, mostly of simple oxides on GaN. A change of insulator within one group's values was 0.63 eV off, against 1.03 eV for predicting no change, but among the metal oxides alone it was hardly better than predicting no change. Barriers for electrons failed the same check (1.6 eV off, no better than no change), and oxynitrides, the interface's own dipole and the other properties are unchecked.", "properties": {"barrier for holes": {"bar": "missed, with an error in a change of 0.63 eV, where 0.5 was allowed and predicting no change gives 1.03", "least_change_taken_as_resolved": "0.65 eV"}}, "failed": {"barrier for electrons": "an error in a change of 1.63 eV, against a bar of 0.50 and 1.60 for predicting no change"}}, "known_limit": "Against 12 measured cases on GaN and SiC, ten of this method's conduction edges were within about 0.8 eV, as often high as low. MgO's was about 3 eV too low, and that of an oxide of Al and Ti 1.5 eV too high. So a change in the barrier for electrons between insulators was no better than predicting none.", "caveats": ["By our own rule, a cell is partly crystallised if its cations' strongest Bragg peak is over half a perfect crystal's. Glassy ones have 0.15 to 0.4 of it, and some lie between.", "The hybrid's gaps of these glasses can miss those of real films by about 2 eV either way. Silica's is 9.9 eV against a measured 8.9 (Afanas'ev and Stesmans, 2000), and MgO's barriers on GaN are 2.3 eV for holes and 0.1 for electrons, against a measured 1.2 and 2.8 (Supardan and colleagues, 2019)."], "quench_ps": 13.8, "partly_crystallised": false, "strongest_bragg_peak_of_the_cations": 0.366, "barriers_ev": {"electrons": -0.298, "holes": 1.168}, "r2scan_gap_at_one_k_point_ev": 1.906, "largest_force_left_ev_angstrom": 0.037, "structure_from_learned_potential": {"lattice_angstrom": [[9.228, 5.328, 0.0], [-9.228, 5.328, 0.0], [0.0, 0.0, 46.155]], "sites_fractional": [["Si", 0.9999, 0.5013, 0.5939], ["Si", 0.1666, 0.8339, 0.5945], ["Si", 0.0014, 0.0017, 0.5953], ["Si", 0.1693, 0.3345, 0.5933], ["Si", 0.333, 0.6666, 0.5936], ["Si", 0.3348, 0.1671, 0.5942], ["Si", 0.5028, 0.5011, 0.5936], ["Si", 0.669, 0.8348, 0.5948], ["Si", 0.5001, 0.0005, 0.593], ["Si", 0.6675, 0.3352, 0.5942], ["Si", 0.8347, 0.6688, 0.5944], ["Si", 0.8353, 0.1663, 0.5926], ["C", 0.167, 0.6678, 0.5806], ["C", 0.3327, 0.9997, 0.5805], ["C", 0.1688, 0.1677, 0.5805], ["C", 0.3357, 0.5016, 0.5804], ["C", 0.4997, 0.8334, 0.5804], ["C", 0.5003, 0.3337, 0.5802], ["C", 0.6683, 0.667, 0.5804], ["C", 0.8351, 0.0003, 0.5799], ["C", 0.6674, 0.1673, 0.5803], ["C", 0.8342, 0.5018, 0.5804], ["C", 0.0012, 0.8343, 0.5809], ["C", 0.0021, 0.3355, 0.5803], ["Si", 0.1666, 0.6671, 0.5394], ["Si", 0.3328, 0.9998, 0.5393], ["Si", 0.1669, 0.1667, 0.5395], ["Si", 0.334, 0.5003, 0.5392], ["Si", 0.5, 0.8333, 0.5394], ["Si", 0.4999, 0.3335, 0.5393], ["Si", 0.6672, 0.6667, 0.5394], ["Si", 0.8336, 0.9998, 0.5394], ["Si", 0.6666, 0.1666, 0.5392], ["Si", 0.8334, 0.5005, 0.5394], ["Si", 0.0, 0.8334, 0.5397], ["Si", 0.0003, 0.3337, 0.5392], ["C", 0.1667, 0.5, 0.5257], ["C", 0.3333, 0.8333, 0.5257], ["C", 0.1667, 1.0, 0.5257], ["C", 0.3333, 0.3333, 0.5257], ["C", 0.5, 0.6667, 0.5257], ["C", 0.5, 0.1667, 0.5257], ["C", 0.6667, 0.5, 0.5257], ["C", 0.8333, 0.8333, 0.5257], ["C", 0.6667, 1.0, 0.5257], ["C", 0.8333, 0.3333, 0.5257], ["C", 0.0, 0.6667, 0.5257], ["C", 0.0, 0.1667, 0.5257], ["Si", 0.1667, 0.5, 0.4846], ["Si", 0.3333, 0.8333, 0.4846], ["Si", 0.1667, 1.0, 0.4846], ["Si", 0.3333, 0.3333, 0.4846], ["Si", 0.5, 0.6667, 0.4846], ["Si", 0.5, 0.1667, 0.4846], ["Si", 0.6667, 0.5, 0.4846], ["Si", 0.8333, 0.8333, 0.4846], ["Si", 0.6667, 1.0, 0.4846], ["Si", 0.8333, 0.3333, 0.4846], ["Si", 0.0, 0.6667, 0.4846], ["Si", 0.0, 0.1667, 0.4846], ["C", 0.1667, 0.6667, 0.471], ["C", 0.3333, 0.0, 0.471], ["C", 0.1667, 0.1667, 0.471], ["C", 0.3333, 0.5, 0.471], ["C", 0.5, 0.8333, 0.471], ["C", 0.5, 0.3333, 0.471], ["C", 0.6667, 0.6667, 0.471], ["C", 0.8333, 0.0, 0.471], ["C", 0.6667, 0.1667, 0.471], ["C", 0.8333, 0.5, 0.471], ["C", 0.0, 0.8333, 0.471], ["C", 0.0, 0.3333, 0.471], ["Si", 0.1667, 0.6667, 0.4301], ["Si", 0.3333, 0.0, 0.4301], ["Si", 0.1667, 0.1667, 0.4301], ["Si", 0.3333, 0.5, 0.4301], ["Si", 0.5, 0.8333, 0.4301], ["Si", 0.5, 0.3333, 0.4301], ["Si", 0.6667, 0.6667, 0.4301], ["Si", 0.8333, 0.0, 0.4301], ["Si", 0.6667, 0.1667, 0.4301], ["Si", 0.8333, 0.5, 0.4301], ["Si", 0.0, 0.8333, 0.4301], ["Si", 0.0, 0.3333, 0.4301], ["C", 1.0, 0.5, 0.4166], ["C", 0.1667, 0.8333, 0.4166], ["C", 0.0, 0.0, 0.4166], ["C", 0.1667, 0.3333, 0.4166], ["C", 0.3333, 0.6667, 0.4166], ["C", 0.3333, 0.1667, 0.4166], ["C", 0.5, 0.5, 0.4166], ["C", 0.6667, 0.8333, 0.4166], ["C", 0.5, 1.0, 0.4166], ["C", 0.6667, 0.3333, 0.4166], ["C", 0.8333, 0.6667, 0.4166], ["C", 0.8333, 0.1667, 0.4166], ["Si", 1.0, 0.5, 0.3755], ["Si", 0.1667, 0.8333, 0.3755], ["Si", 0.0, 0.0, 0.3755], ["Si", 0.1667, 0.3333, 0.3755], ["Si", 0.3333, 0.6667, 0.3755], ["Si", 0.3333, 0.1667, 0.3755], ["Si", 0.5, 0.5, 0.3755], ["Si", 0.6667, 0.8333, 0.3755], ["Si", 0.5, 1.0, 0.3755], ["Si", 0.6667, 0.3333, 0.3755], ["Si", 0.8333, 0.6667, 0.3755], ["Si", 0.8333, 0.1667, 0.3755], ["C", 0.1667, 0.6667, 0.3619], ["C", 0.3333, 0.0, 0.3619], ["C", 0.1667, 0.1667, 0.3619], ["C", 0.3333, 0.5, 0.3619], ["C", 0.5, 0.8333, 0.3619], ["C", 0.5, 0.3333, 0.3619], ["C", 0.6667, 0.6667, 0.3619], ["C", 0.8333, 0.0, 0.3619], ["C", 0.6667, 0.1667, 0.3619], ["C", 0.8333, 0.5, 0.3619], ["C", 0.0, 0.8333, 0.3619], ["C", 0.0, 0.3333, 0.3619], ["H", 0.1667, 0.6667, 0.3387], ["H", 0.3333, 0.0, 0.3387], ["H", 0.1667, 0.1667, 0.3387], ["H", 0.3333, 0.5, 0.3387], ["H", 0.5, 0.8333, 0.3387], ["H", 0.5, 0.3333, 0.3387], ["H", 0.6667, 0.6667, 0.3387], ["H", 0.8333, 0.0, 0.3387], ["H", 0.6667, 0.1667, 0.3387], ["H", 0.8333, 0.5, 0.3387], ["H", 0.0, 0.8333, 0.3387], ["H", 0.0, 0.3333, 0.3387], ["Si", 0.0035, 0.5074, 0.9976], ["Si", 0.1708, 0.8394, 0.0015], ["Si", 0.9994, 0.0053, 0.0014], ["Si", 0.1647, 0.3342, 0.9992], ["Si", 0.333, 0.6686, 0.0001], ["Si", 0.3341, 0.173, 0.0002], ["Si", 0.5018, 0.5055, 0.9993], ["Si", 0.6657, 0.8361, 0.9993], ["Si", 0.4994, 0.0012, 0.0002], ["Si", 0.6649, 0.3385, 0.9991], ["Si", 0.8396, 0.6759, 0.9951], ["Si", 0.8311, 0.1721, 0.0002], ["C", 0.1668, 0.6693, 0.0137], ["C", 0.3362, 0.0066, 0.0138], ["C", 0.1665, 0.1703, 0.0139], ["C", 0.3319, 0.5006, 0.0129], ["C", 0.5003, 0.8352, 0.0137], ["C", 0.5005, 0.338, 0.0137], ["C", 0.6716, 0.672, 0.012], ["C", 0.8312, 0.0041, 0.0134], ["C", 0.6652, 0.1709, 0.0134], ["C", 0.8354, 0.5065, 0.0108], ["C", 0.0007, 0.8375, 0.0131], ["C", 0.0002, 0.3386, 0.0126], ["Si", 0.1662, 0.6663, 0.0544], ["Si", 0.3341, 0.0014, 0.0547], ["Si", 0.1669, 0.1676, 0.0547], ["Si", 0.3329, 0.4998, 0.0541], ["Si", 0.5002, 0.8334, 0.0545], ["Si", 0.5003, 0.3342, 0.0544], ["Si", 0.6682, 0.6676, 0.0536], ["Si", 0.8325, 0.0005, 0.0545], ["Si", 0.6663, 0.1675, 0.0544], ["Si", 0.8339, 0.5019, 0.0533], ["Si", 0.9992, 0.8332, 0.0542], ["Si", 0.0002, 0.3348, 0.0541], ["C", 0.1667, 0.5, 0.0681], ["C", 0.3333, 0.8333, 0.0681], ["C", 0.1667, 1.0, 0.0681], ["C", 0.3333, 0.3333, 0.0681], ["C", 0.5, 0.6667, 0.0681], ["C", 0.5, 0.1667, 0.0681], ["C", 0.6667, 0.5, 0.0681], ["C", 0.8333, 0.8333, 0.0681], ["C", 0.6667, 1.0, 0.0681], ["C", 0.8333, 0.3333, 0.0681], ["C", 0.0, 0.6667, 0.0681], ["C", 0.0, 0.1667, 0.0681], ["Si", 0.1667, 0.5, 0.1091], ["Si", 0.3333, 0.8333, 0.1091], ["Si", 0.1667, 1.0, 0.1091], ["Si", 0.3333, 0.3333, 0.1091], ["Si", 0.5, 0.6667, 0.1091], ["Si", 0.5, 0.1667, 0.1091], ["Si", 0.6667, 0.5, 0.1091], ["Si", 0.8333, 0.8333, 0.1091], ["Si", 0.6667, 1.0, 0.1091], ["Si", 0.8333, 0.3333, 0.1091], ["Si", 0.0, 0.6667, 0.1091], ["Si", 0.0, 0.1667, 0.1091], ["C", 0.1667, 0.6667, 0.1228], ["C", 0.3333, 0.0, 0.1228], ["C", 0.1667, 0.1667, 0.1228], ["C", 0.3333, 0.5, 0.1228], ["C", 0.5, 0.8333, 0.1228], ["C", 0.5, 0.3333, 0.1228], ["C", 0.6667, 0.6667, 0.1228], ["C", 0.8333, 0.0, 0.1228], ["C", 0.6667, 0.1667, 0.1228], ["C", 0.8333, 0.5, 0.1228], ["C", 0.0, 0.8333, 0.1228], ["C", 0.0, 0.3333, 0.1228], ["Si", 0.1667, 0.6667, 0.1637], ["Si", 0.3333, 0.0, 0.1637], ["Si", 0.1667, 0.1667, 0.1637], ["Si", 0.3333, 0.5, 0.1637], ["Si", 0.5, 0.8333, 0.1637], ["Si", 0.5, 0.3333, 0.1637], ["Si", 0.6667, 0.6667, 0.1637], ["Si", 0.8333, 0.0, 0.1637], ["Si", 0.6667, 0.1667, 0.1637], ["Si", 0.8333, 0.5, 0.1637], ["Si", 0.0, 0.8333, 0.1637], ["Si", 0.0, 0.3333, 0.1637], ["C", 1.0, 0.5, 0.1772], ["C", 0.1667, 0.8333, 0.1772], ["C", 0.0, 0.0, 0.1772], ["C", 0.1667, 0.3333, 0.1772], ["C", 0.3333, 0.6667, 0.1772], ["C", 0.3333, 0.1667, 0.1772], ["C", 0.5, 0.5, 0.1772], ["C", 0.6667, 0.8333, 0.1772], ["C", 0.5, 1.0, 0.1772], ["C", 0.6667, 0.3333, 0.1772], ["C", 0.8333, 0.6667, 0.1772], ["C", 0.8333, 0.1667, 0.1772], ["Si", 1.0, 0.5, 0.2182], ["Si", 0.1667, 0.8333, 0.2182], ["Si", 0.0, 0.0, 0.2182], ["Si", 0.1667, 0.3333, 0.2182], ["Si", 0.3333, 0.6667, 0.2182], ["Si", 0.3333, 0.1667, 0.2182], ["Si", 0.5, 0.5, 0.2182], ["Si", 0.6667, 0.8333, 0.2182], ["Si", 0.5, 1.0, 0.2182], ["Si", 0.6667, 0.3333, 0.2182], ["Si", 0.8333, 0.6667, 0.2182], ["Si", 0.8333, 0.1667, 0.2182], ["C", 0.1667, 0.6667, 0.2319], ["C", 0.3333, 0.0, 0.2319], ["C", 0.1667, 0.1667, 0.2319], ["C", 0.3333, 0.5, 0.2319], ["C", 0.5, 0.8333, 0.2319], ["C", 0.5, 0.3333, 0.2319], ["C", 0.6667, 0.6667, 0.2319], ["C", 0.8333, 0.0, 0.2319], ["C", 0.6667, 0.1667, 0.2319], ["C", 0.8333, 0.5, 0.2319], ["C", 0.0, 0.8333, 0.2319], ["C", 0.0, 0.3333, 0.2319], ["H", 0.1667, 0.6667, 0.2551], ["H", 0.3333, 0.0, 0.2551], ["H", 0.1667, 0.1667, 0.2551], ["H", 0.3333, 0.5, 0.2551], ["H", 0.5, 0.8333, 0.2551], ["H", 0.5, 0.3333, 0.2551], ["H", 0.6667, 0.6667, 0.2551], ["H", 0.8333, 0.0, 0.2551], ["H", 0.6667, 0.1667, 0.2551], ["H", 0.8333, 0.5, 0.2551], ["H", 0.0, 0.8333, 0.2551], ["H", 0.0, 0.3333, 0.2551], ["O", 0.82, 0.3262, 0.6803], ["Sc", 0.6687, 0.6815, 0.6575], ["Sc", 0.9415, 0.336, 0.83], ["Zr", 0.4847, 0.9389, 0.8357], ["Sc", 0.332, 0.9993, 0.659], ["O", 0.4981, 0.0019, 0.6294], ["N", 0.864, 0.3148, 0.7892], ["O", 0.8712, 0.1262, 0.8459], ["Zr", 0.0382, 0.6909, 0.8387], ["N", 0.0806, 0.3417, 0.749], ["O", 0.1722, 0.3386, 0.6292], ["Sc", 0.2028, 0.8535, 0.7185], ["O", 0.8059, 0.8557, 0.892], ["N", 0.0914, 0.9432, 0.9161], ["Sc", 0.9606, 0.3609, 0.711], ["Sc", 0.0268, 0.9773, 0.8761], ["Sc", 0.0069, 0.8593, 0.6592], ["N", 0.6686, 0.3374, 0.631], ["O", 0.0219, 0.823, 0.7404], ["Sc", 0.6021, 0.671, 0.8785], ["O", 0.9382, 0.5048, 0.739], ["O", 0.6694, 0.8405, 0.9631], ["O", 0.6504, 0.3319, 0.9634], ["O", 0.9886, 0.6524, 0.8876], ["N", 0.2532, 0.1128, 0.8654], ["Sc", 0.5067, 0.8344, 0.654], ["O", 0.8311, 0.8209, 0.6883], ["O", 0.3383, 0.6738, 0.9651], ["N", 0.0065, 0.8605, 0.835], ["O", 0.6711, 0.5004, 0.6837], ["N", 0.2614, 0.8231, 0.8325], ["Sc", 0.5451, 0.4139, 0.7233], ["N", 0.6062, 0.2879, 0.7491], ["Sc", 0.4989, 0.3273, 0.656], ["N", 0.6993, 0.5931, 0.7474], ["N", 0.6623, 0.8272, 0.6308], ["O", 0.8637, 0.4571, 0.8455], ["O", 0.7817, 0.1406, 0.7328], ["Zr", 0.1663, 0.1574, 0.9359], ["Zr", 0.0795, 0.7573, 0.931], ["Sc", 0.7999, 0.1031, 0.8903], ["O", 0.3218, 0.3251, 0.9138], ["Sc", 0.3327, 0.4898, 0.6586], ["Sc", 0.3543, 0.0212, 0.8927], ["Sc", 0.3762, 0.6888, 0.7106], ["N", 0.1783, 0.4898, 0.689], ["N", 0.6221, 0.4768, 0.8925], ["O", 0.4835, 0.1848, 0.9162], ["Sc", 0.8637, 0.6813, 0.7145], ["O", 0.0015, 0.5125, 0.6297], ["N", 0.8668, 0.7061, 0.9566], ["Zr", 0.1541, 0.6424, 0.6626], ["Sc", 0.6347, 0.1795, 0.7862], ["O", 0.3232, 0.6597, 0.6299], ["O", 0.14, 0.4971, 0.8159], ["O", 0.1439, 0.314, 0.9631], ["Sc", 0.9819, 0.3307, 0.94], ["O", 0.5071, 0.1689, 0.6805], ["O", 0.5004, 0.4959, 0.6302], ["O", 0.4915, 0.6829, 0.9088], ["O", 0.2427, 0.6906, 0.7471], ["Sc", 0.4064, 0.3318, 0.8755], ["Zr", 0.459, 0.81, 0.9341], ["Sc", 0.0067, 0.1721, 0.6514], ["Sc", 0.4391, 0.848, 0.7662], ["O", 0.5317, 0.0727, 0.867], ["N", 0.4964, 0.6691, 0.6792], ["O", 0.1699, 0.0394, 0.7858], ["O", 0.8324, 0.9093, 0.782], ["O", 0.9939, 0.0155, 0.9656], ["N", 0.567, 0.799, 0.8439], ["Zr", 0.0924, 0.5133, 0.771], ["Sc", 0.3711, 0.6082, 0.8267], ["O", 0.1691, 0.8346, 0.6311], ["O", 0.3264, 0.1847, 0.9646], ["N", 0.573, 0.8288, 0.7359], ["N", 0.619, 0.9894, 0.7971], ["O", 0.8422, 0.1716, 0.6285], ["Zr", 0.8014, 0.4576, 0.8873], ["Sc", 0.6834, 0.1741, 0.6528], ["O", 0.8375, 0.6712, 0.6309], ["O", 0.9733, 0.6419, 0.7938], ["N", 0.9985, 0.6664, 0.6829], ["O", 0.1799, 0.8416, 0.9667], ["Sc", 0.5149, 0.3787, 0.9363], ["N", 0.3927, 0.9939, 0.7427], ["Sc", 0.7912, 0.4811, 0.7673], ["O", 0.6466, 0.0111, 0.682], ["Sc", 0.1963, 0.2974, 0.7144], ["O", 0.9884, 0.1454, 0.9114], ["O", 0.4233, 0.4935, 0.8512], ["O", 0.4402, 0.6601, 0.7863], ["Sc", 0.8306, 0.4973, 0.6572], ["O", 0.2936, 0.8258, 0.9133], ["Sc", 0.7551, 0.9382, 0.822], ["Sc", 0.7528, 0.954, 0.7073], ["O", 0.637, 0.9944, 0.9162], ["N", 0.3265, 0.8191, 0.6836], ["O", 0.013, 0.5113, 0.9612], ["Sc", 0.9908, 0.8498, 0.783], ["O", 0.5026, 0.9945, 0.9647], ["N", 0.8259, 0.2985, 0.9073], ["O", 0.5066, 0.5071, 0.9645], ["O", 0.3444, 0.2973, 0.7412], ["Sc", 0.6402, 0.1648, 0.9383], ["Sc", 0.5764, 0.1152, 0.7182], ["Sc", 0.3633, 0.1476, 0.7645], ["O", 0.1786, 0.9769, 0.6859], ["Sc", 0.6333, 0.7299, 0.7655], ["O", 0.4478, 0.1325, 0.8057], ["Sc", 0.2419, 0.0213, 0.8262], ["Sc", 0.9016, 0.1662, 0.7666], ["N", 0.0082, 0.0084, 0.6319], ["Zr", 0.8397, 0.8609, 0.9376], ["O", 0.995, 0.1665, 0.6955], ["O", 0.357, 0.3479, 0.6841], ["O", 0.8244, 0.1843, 0.9643], ["O", 0.3462, 0.1647, 0.63]]}, "structure_after_r2scan": {"lattice_angstrom": [[9.228, 5.328, 0.0], [-9.228, 5.328, 0.0], [0.0, 0.0, 46.155]], "sites_fractional": [["Si", 0.9985, 0.4984, 0.5936], ["Si", 0.1649, 0.8307, 0.5945], ["Si", 0.9999, 0.9987, 0.5954], ["Si", 0.1673, 0.3314, 0.5933], ["Si", 0.3308, 0.6631, 0.5935], ["Si", 0.3328, 0.1638, 0.5942], ["Si", 0.5006, 0.4978, 0.5935], ["Si", 0.6675, 0.8318, 0.5949], ["Si", 0.4979, 0.9972, 0.593], ["Si", 0.666, 0.3317, 0.5941], ["Si", 0.8334, 0.6656, 0.5943], ["Si", 0.8336, 0.1633, 0.5923], ["C", 0.1657, 0.6652, 0.5805], ["C", 0.3311, 0.997, 0.5805], ["C", 0.1673, 0.1651, 0.5805], ["C", 0.334, 0.4988, 0.5805], ["C", 0.4982, 0.8307, 0.5805], ["C", 0.4987, 0.3309, 0.5803], ["C", 0.6668, 0.6642, 0.5805], ["C", 0.8337, 0.9977, 0.58], ["C", 0.6657, 0.1642, 0.5802], ["C", 0.8329, 0.4991, 0.5803], ["C", 0.9999, 0.8316, 0.581], ["C", 0.0005, 0.3327, 0.5802], ["Si", 0.1664, 0.6668, 0.5393], ["Si", 0.3325, 0.9992, 0.5393], ["Si", 0.1667, 0.1662, 0.5395], ["Si", 0.3336, 0.4998, 0.5392], ["Si", 0.4997, 0.8328, 0.5394], ["Si", 0.4997, 0.333, 0.5393], ["Si", 0.6669, 0.6662, 0.5395], ["Si", 0.8334, 0.9992, 0.5394], ["Si", 0.6663, 0.1661, 0.5392], ["Si", 0.8331, 0.5, 0.5394], ["Si", 0.9998, 0.8331, 0.5397], ["Si", 0.0001, 0.3332, 0.5392], ["C", 0.1667, 0.5, 0.5257], ["C", 0.3333, 0.8333, 0.5257], ["C", 0.1667, 1.0, 0.5257], ["C", 0.3333, 0.3333, 0.5257], ["C", 0.5, 0.6667, 0.5257], ["C", 0.5, 0.1667, 0.5257], ["C", 0.6667, 0.5, 0.5257], ["C", 0.8333, 0.8333, 0.5257], ["C", 0.6667, 1.0, 0.5257], ["C", 0.8333, 0.3333, 0.5257], ["C", 0.0, 0.6667, 0.5257], ["C", 0.0, 0.1667, 0.5257], ["Si", 0.1667, 0.5, 0.4846], ["Si", 0.3333, 0.8333, 0.4846], ["Si", 0.1667, 1.0, 0.4846], ["Si", 0.3333, 0.3333, 0.4846], ["Si", 0.5, 0.6667, 0.4846], ["Si", 0.5, 0.1667, 0.4846], ["Si", 0.6667, 0.5, 0.4846], ["Si", 0.8333, 0.8333, 0.4846], ["Si", 0.6667, 1.0, 0.4846], ["Si", 0.8333, 0.3333, 0.4846], ["Si", 0.0, 0.6667, 0.4846], ["Si", 0.0, 0.1667, 0.4846], ["C", 0.1667, 0.6667, 0.471], ["C", 0.3333, 0.0, 0.471], ["C", 0.1667, 0.1667, 0.471], ["C", 0.3333, 0.5, 0.471], ["C", 0.5, 0.8333, 0.471], ["C", 0.5, 0.3333, 0.471], ["C", 0.6667, 0.6667, 0.471], ["C", 0.8333, 0.0, 0.471], ["C", 0.6667, 0.1667, 0.471], ["C", 0.8333, 0.5, 0.471], ["C", 0.0, 0.8333, 0.471], ["C", 0.0, 0.3333, 0.471], ["Si", 0.1667, 0.6667, 0.4301], ["Si", 0.3333, 0.0, 0.4301], ["Si", 0.1667, 0.1667, 0.4301], ["Si", 0.3333, 0.5, 0.4301], ["Si", 0.5, 0.8333, 0.4301], ["Si", 0.5, 0.3333, 0.4301], ["Si", 0.6667, 0.6667, 0.4301], ["Si", 0.8333, 0.0, 0.4301], ["Si", 0.6667, 0.1667, 0.4301], ["Si", 0.8333, 0.5, 0.4301], ["Si", 0.0, 0.8333, 0.4301], ["Si", 0.0, 0.3333, 0.4301], ["C", 1.0, 0.5, 0.4166], ["C", 0.1667, 0.8333, 0.4166], ["C", 0.0, 0.0, 0.4166], ["C", 0.1667, 0.3333, 0.4166], ["C", 0.3333, 0.6667, 0.4166], ["C", 0.3333, 0.1667, 0.4166], ["C", 0.5, 0.5, 0.4166], ["C", 0.6667, 0.8333, 0.4166], ["C", 0.5, 1.0, 0.4166], ["C", 0.6667, 0.3333, 0.4166], ["C", 0.8333, 0.6667, 0.4166], ["C", 0.8333, 0.1667, 0.4166], ["Si", 1.0, 0.5, 0.3755], ["Si", 0.1667, 0.8333, 0.3755], ["Si", 0.0, 0.0, 0.3755], ["Si", 0.1667, 0.3333, 0.3755], ["Si", 0.3333, 0.6667, 0.3755], ["Si", 0.3333, 0.1667, 0.3755], ["Si", 0.5, 0.5, 0.3755], ["Si", 0.6667, 0.8333, 0.3755], ["Si", 0.5, 1.0, 0.3755], ["Si", 0.6667, 0.3333, 0.3755], ["Si", 0.8333, 0.6667, 0.3755], ["Si", 0.8333, 0.1667, 0.3755], ["C", 0.1667, 0.6667, 0.3619], ["C", 0.3333, 0.0, 0.3619], ["C", 0.1667, 0.1667, 0.3619], ["C", 0.3333, 0.5, 0.3619], ["C", 0.5, 0.8333, 0.3619], ["C", 0.5, 0.3333, 0.3619], ["C", 0.6667, 0.6667, 0.3619], ["C", 0.8333, 0.0, 0.3619], ["C", 0.6667, 0.1667, 0.3619], ["C", 0.8333, 0.5, 0.3619], ["C", 0.0, 0.8333, 0.3619], ["C", 0.0, 0.3333, 0.3619], ["H", 0.1667, 0.6667, 0.3387], ["H", 0.3333, 0.0, 0.3387], ["H", 0.1667, 0.1667, 0.3387], ["H", 0.3333, 0.5, 0.3387], ["H", 0.5, 0.8333, 0.3387], ["H", 0.5, 0.3333, 0.3387], ["H", 0.6667, 0.6667, 0.3387], ["H", 0.8333, 0.0, 0.3387], ["H", 0.6667, 0.1667, 0.3387], ["H", 0.8333, 0.5, 0.3387], ["H", 0.0, 0.8333, 0.3387], ["H", 0.0, 0.3333, 0.3387], ["Si", 0.0035, 0.5057, 0.998], ["Si", 0.1709, 0.838, 0.0025], ["Si", 0.9976, 0.0016, 0.0017], ["Si", 0.1647, 0.3314, 0.9993], ["Si", 0.3329, 0.6664, 0.0006], ["Si", 0.3326, 0.1699, 0.0001], ["Si", 0.5011, 0.5023, 0.9994], ["Si", 0.6661, 0.8339, 0.9998], ["Si", 0.4995, 0.9984, 0.0005], ["Si", 0.6633, 0.3347, 0.9994], ["Si", 0.8382, 0.6706, 0.9964], ["Si", 0.8311, 0.1705, 0.0006], ["C", 0.1668, 0.6677, 0.014], ["C", 0.3367, 0.0052, 0.014], ["C", 0.1654, 0.1672, 0.0139], ["C", 0.3318, 0.4985, 0.013], ["C", 0.5003, 0.8329, 0.0139], ["C", 0.4994, 0.3352, 0.0137], ["C", 0.6704, 0.669, 0.0123], ["C", 0.8309, 0.0025, 0.0136], ["C", 0.6647, 0.1684, 0.0136], ["C", 0.8343, 0.5022, 0.0113], ["C", 0.0002, 0.8349, 0.0135], ["C", 0.0007, 0.3371, 0.0127], ["Si", 0.1662, 0.6659, 0.0546], ["Si", 0.3345, 0.0016, 0.0547], ["Si", 0.1667, 0.1669, 0.0547], ["Si", 0.3328, 0.4992, 0.0541], ["Si", 0.5003, 0.8331, 0.0546], ["Si", 0.4998, 0.3335, 0.0544], ["Si", 0.6679, 0.6669, 0.0537], ["Si", 0.8324, 0.0002, 0.0546], ["Si", 0.666, 0.167, 0.0545], ["Si", 0.8335, 0.5008, 0.0535], ["Si", 0.9991, 0.8328, 0.0544], ["Si", 0.0004, 0.3345, 0.0541], ["C", 0.1667, 0.5, 0.0681], ["C", 0.3333, 0.8333, 0.0681], ["C", 0.1667, 1.0, 0.0681], ["C", 0.3333, 0.3333, 0.0681], ["C", 0.5, 0.6667, 0.0681], ["C", 0.5, 0.1667, 0.0681], ["C", 0.6667, 0.5, 0.0681], ["C", 0.8333, 0.8333, 0.0681], ["C", 0.6667, 1.0, 0.0681], ["C", 0.8333, 0.3333, 0.0681], ["C", 0.0, 0.6667, 0.0681], ["C", 0.0, 0.1667, 0.0681], ["Si", 0.1667, 0.5, 0.1091], ["Si", 0.3333, 0.8333, 0.1091], ["Si", 0.1667, 1.0, 0.1091], ["Si", 0.3333, 0.3333, 0.1091], ["Si", 0.5, 0.6667, 0.1091], ["Si", 0.5, 0.1667, 0.1091], ["Si", 0.6667, 0.5, 0.1091], ["Si", 0.8333, 0.8333, 0.1091], ["Si", 0.6667, 1.0, 0.1091], ["Si", 0.8333, 0.3333, 0.1091], ["Si", 0.0, 0.6667, 0.1091], ["Si", 0.0, 0.1667, 0.1091], ["C", 0.1667, 0.6667, 0.1228], ["C", 0.3333, 0.0, 0.1228], ["C", 0.1667, 0.1667, 0.1228], ["C", 0.3333, 0.5, 0.1228], ["C", 0.5, 0.8333, 0.1228], ["C", 0.5, 0.3333, 0.1228], ["C", 0.6667, 0.6667, 0.1228], ["C", 0.8333, 0.0, 0.1228], ["C", 0.6667, 0.1667, 0.1228], ["C", 0.8333, 0.5, 0.1228], ["C", 0.0, 0.8333, 0.1228], ["C", 0.0, 0.3333, 0.1228], ["Si", 0.1667, 0.6667, 0.1637], ["Si", 0.3333, 0.0, 0.1637], ["Si", 0.1667, 0.1667, 0.1637], ["Si", 0.3333, 0.5, 0.1637], ["Si", 0.5, 0.8333, 0.1637], ["Si", 0.5, 0.3333, 0.1637], ["Si", 0.6667, 0.6667, 0.1637], ["Si", 0.8333, 0.0, 0.1637], ["Si", 0.6667, 0.1667, 0.1637], ["Si", 0.8333, 0.5, 0.1637], ["Si", 0.0, 0.8333, 0.1637], ["Si", 0.0, 0.3333, 0.1637], ["C", 1.0, 0.5, 0.1772], ["C", 0.1667, 0.8333, 0.1772], ["C", 0.0, 0.0, 0.1772], ["C", 0.1667, 0.3333, 0.1772], ["C", 0.3333, 0.6667, 0.1772], ["C", 0.3333, 0.1667, 0.1772], ["C", 0.5, 0.5, 0.1772], ["C", 0.6667, 0.8333, 0.1772], ["C", 0.5, 1.0, 0.1772], ["C", 0.6667, 0.3333, 0.1772], ["C", 0.8333, 0.6667, 0.1772], ["C", 0.8333, 0.1667, 0.1772], ["Si", 1.0, 0.5, 0.2182], ["Si", 0.1667, 0.8333, 0.2182], ["Si", 0.0, 0.0, 0.2182], ["Si", 0.1667, 0.3333, 0.2182], ["Si", 0.3333, 0.6667, 0.2182], ["Si", 0.3333, 0.1667, 0.2182], ["Si", 0.5, 0.5, 0.2182], ["Si", 0.6667, 0.8333, 0.2182], ["Si", 0.5, 1.0, 0.2182], ["Si", 0.6667, 0.3333, 0.2182], ["Si", 0.8333, 0.6667, 0.2182], ["Si", 0.8333, 0.1667, 0.2182], ["C", 0.1667, 0.6667, 0.2319], ["C", 0.3333, 0.0, 0.2319], ["C", 0.1667, 0.1667, 0.2319], ["C", 0.3333, 0.5, 0.2319], ["C", 0.5, 0.8333, 0.2319], ["C", 0.5, 0.3333, 0.2319], ["C", 0.6667, 0.6667, 0.2319], ["C", 0.8333, 0.0, 0.2319], ["C", 0.6667, 0.1667, 0.2319], ["C", 0.8333, 0.5, 0.2319], ["C", 0.0, 0.8333, 0.2319], ["C", 0.0, 0.3333, 0.2319], ["H", 0.1667, 0.6667, 0.2551], ["H", 0.3333, 0.0, 0.2551], ["H", 0.1667, 0.1667, 0.2551], ["H", 0.3333, 0.5, 0.2551], ["H", 0.5, 0.8333, 0.2551], ["H", 0.5, 0.3333, 0.2551], ["H", 0.6667, 0.6667, 0.2551], ["H", 0.8333, 0.0, 0.2551], ["H", 0.6667, 0.1667, 0.2551], ["H", 0.8333, 0.5, 0.2551], ["H", 0.0, 0.8333, 0.2551], ["H", 0.0, 0.3333, 0.2551], ["O", 0.8199, 0.3172, 0.6792], ["Sc", 0.6658, 0.6733, 0.6566], ["Sc", 0.9261, 0.3101, 0.8288], ["Zr", 0.4888, 0.9203, 0.8351], ["Sc", 0.3263, 0.9928, 0.6589], ["O", 0.4939, 0.996, 0.6294], ["N", 0.8514, 0.2888, 0.7876], ["O", 0.8548, 0.1083, 0.8456], ["Zr", 0.0455, 0.6552, 0.8335], ["N", 0.0728, 0.3153, 0.7487], ["O", 0.1685, 0.3332, 0.6292], ["Sc", 0.195, 0.8385, 0.7181], ["O", 0.8081, 0.8262, 0.8908], ["N", 0.0746, 0.921, 0.9197], ["Sc", 0.9551, 0.3372, 0.7098], ["Sc", 0.0129, 0.88, 0.8769], ["Sc", 0.0023, 0.8529, 0.6594], ["N", 0.6656, 0.3302, 0.6309], ["O", 0.0141, 0.8005, 0.74], ["Sc", 0.5934, 0.6492, 0.8784], ["O", 0.9321, 0.4783, 0.7376], ["O", 0.6711, 0.8357, 0.9636], ["O", 0.6469, 0.3254, 0.9637], ["O", 0.9877, 0.6638, 0.8856], ["N", 0.2477, 0.0709, 0.8661], ["Sc", 0.5012, 0.8269, 0.6533], ["O", 0.8256, 0.8083, 0.6885], ["O", 0.3385, 0.6701, 0.9656], ["N", 0.0127, 0.8235, 0.831], ["O", 0.6691, 0.4913, 0.6831], ["N", 0.2721, 0.7872, 0.8275], ["Sc", 0.5375, 0.3894, 0.722], ["N", 0.5991, 0.2642, 0.7474], ["Sc", 0.4961, 0.3205, 0.6554], ["N", 0.6894, 0.568, 0.7472], ["N", 0.6611, 0.823, 0.6311], ["O", 0.864, 0.4414, 0.8455], ["O", 0.7674, 0.1115, 0.7329], ["Zr", 0.1549, 0.1421, 0.9356], ["Zr", 0.0802, 0.7404, 0.9345], ["Sc", 0.8076, 0.104, 0.891], ["O", 0.3142, 0.3043, 0.9127], ["Sc", 0.3289, 0.4821, 0.6583], ["Sc", 0.3638, 0.0061, 0.894], ["Sc", 0.3676, 0.6724, 0.7104], ["N", 0.1759, 0.4808, 0.6888], ["N", 0.6144, 0.4584, 0.8909], ["O", 0.4864, 0.1757, 0.9166], ["Sc", 0.8536, 0.664, 0.7139], ["O", 0.999, 0.5069, 0.6293], ["N", 0.865, 0.6934, 0.958], ["Zr", 0.1495, 0.6342, 0.6623], ["Sc", 0.6259, 0.1465, 0.7827], ["O", 0.3206, 0.654, 0.6298], ["O", 0.1242, 0.4767, 0.8158], ["O", 0.1444, 0.3088, 0.9634], ["Sc", 0.9856, 0.3269, 0.9405], ["O", 0.5021, 0.1621, 0.6807], ["O", 0.4976, 0.4905, 0.6301], ["O", 0.5046, 0.6757, 0.9112], ["O", 0.2347, 0.6667, 0.7469], ["Sc", 0.396, 0.3048, 0.8749], ["Zr", 0.4677, 0.8037, 0.9354], ["Sc", 0.0017, 0.1668, 0.6511], ["Sc", 0.4248, 0.8189, 0.7675], ["O", 0.5283, 0.0517, 0.8667], ["N", 0.4974, 0.6656, 0.6792], ["O", 0.1668, 0.0198, 0.786], ["O", 0.8259, 0.8792, 0.7827], ["O", 0.9864, 0.0046, 0.9659], ["N", 0.565, 0.7764, 0.8436], ["Zr", 0.0827, 0.4893, 0.7698], ["Sc", 0.3595, 0.5905, 0.827], ["O", 0.1658, 0.8291, 0.6312], ["O", 0.3229, 0.1793, 0.9644], ["N", 0.5612, 0.8024, 0.7367], ["N", 0.6178, 0.9624, 0.7965], ["O", 0.8383, 0.1656, 0.6282], ["Zr", 0.8027, 0.4562, 0.8866], ["Sc", 0.6793, 0.1651, 0.6525], ["O", 0.8355, 0.6657, 0.6308], ["O", 0.9698, 0.6107, 0.7907], ["N", 0.9953, 0.6586, 0.6828], ["O", 0.1851, 0.8434, 0.9677], ["Sc", 0.5043, 0.3636, 0.9369], ["N", 0.3878, 0.9714, 0.744], ["Sc", 0.7839, 0.4541, 0.7656], ["O", 0.6386, 0.0001, 0.6818], ["Sc", 0.1929, 0.2794, 0.7142], ["O", 0.9844, 0.1522, 0.9151], ["O", 0.4036, 0.4708, 0.8525], ["O", 0.4307, 0.631, 0.7866], ["Sc", 0.8285, 0.4892, 0.6566], ["O", 0.293, 0.81, 0.9149], ["Sc", 0.7531, 0.9172, 0.8222], ["Sc", 0.7275, 0.9205, 0.7069], ["O", 0.6416, 0.9909, 0.9163], ["N", 0.3224, 0.8104, 0.6836], ["O", 0.0165, 0.5149, 0.9615], ["Sc", 0.9882, 0.8272, 0.7829], ["O", 0.5057, 0.99, 0.965], ["N", 0.8298, 0.3007, 0.9072], ["O", 0.5057, 0.4999, 0.9645], ["O", 0.3393, 0.2753, 0.7406], ["Sc", 0.6432, 0.161, 0.9391], ["Sc", 0.5647, 0.0921, 0.7171], ["Sc", 0.3578, 0.1279, 0.7648], ["O", 0.1746, 0.9684, 0.6865], ["Sc", 0.624, 0.704, 0.7663], ["O", 0.4481, 0.1088, 0.8049], ["Sc", 0.2408, 0.993, 0.8258], ["Sc", 0.8934, 0.1394, 0.7656], ["N", 0.0055, 0.0033, 0.6322], ["Zr", 0.8378, 0.8426, 0.9377], ["O", 0.9951, 0.1581, 0.6947], ["O", 0.3581, 0.344, 0.6842], ["O", 0.8253, 0.186, 0.9649], ["O", 0.3424, 0.159, 0.63]]}, "definitions": "The barrier for holes is the channel's valence edge less the insulator's, and that for electrons is the insulator's conduction edge less the channel's. By our own rule, the glass's valence edge passes over one filled level for every 20 anions, which in oxides usually puts it 0.2 to 0.7 eV under the highest, and with nitrogen can put it further. Its conduction edge passes over up to as many empty levels that are spread over fewer than ten atoms.", "run_times": ["r²SCAN and HSE06 on the channel's crystal (8 atoms): 8 s on 16 vCPUs (Intel Xeon).", "melt, quench and vibrations of the glass with PET-MAD, 6 runs (108 atoms): 1,032 to 2,112 s each on 4 vCPUs (AMD EPYC, Intel Xeon).", "r²SCAN relaxation of the glass in the DFT code, 6 runs (108 atoms): 153 to 685 s each on 16 vCPUs (Intel Xeon).", "levels of the glass in the DFT code, once with HSE06 and twice with dielectric-dependent PBE0, 6 runs (108 atoms): 438 to 894 s each on 16 vCPUs (Intel Xeon).", "melt and quench of the insulator on the channel with PET-MAD, 10 runs (286 atoms): 1,206 to 2,056 s each on 16 vCPUs (AMD EPYC, Intel Xeon).", "r²SCAN relaxation of the stack in the DFT code, 10 runs (382 atoms): 222 to 568 s each on 16 vCPUs (Intel Xeon)."]}